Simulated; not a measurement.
{"formula": "La6Ni6P17", "space_group": "I-43m", "property": "Raman spectrum", "method": {"name": "harmonic modes at Γ, from force constants by perturbation theory in r²SCAN", "program": "The DFT code, with our own scripts for the modes and their symmetries", "known_error": "In our tests on 8 metals, half of 23 measured Raman lines were met within 2.1%, but three were 13 to 15% off."}, "notes": ["Only a few kinds of bond are examined in naming a mode's motion, so it may also stretch others.", "The lines' areas aren't calculated.", "The k-points can move a metal's low modes far: in our tests a denser mesh raised one by half in one metal, and made a large imaginary one real in another."], "caution": "Some of these results are doubtful; see the notes after them.", "structure": {"cell": {"a": 10.195}, "sites": [["La", "12e", 0.2896, 0, 0], ["Ni", "12d", 0.25, 0.5, 0], ["P", "2a", 0, 0, 0], ["P", "8c", 0.2151, 0.2151, 0.2151], ["P", "24g", 0.1992, 0.1992, 0.4327]], "relaxed_in": "r²SCAN", "starting_structure": "a calculated one from the Materials Project"}, "values": {"lines_allowed_by_symmetry": 23, "strongest_line_cm-1": null, "strongest_line_percent_of_area": null, "strongest_line_efficiency_1e-9_per_cm_per_sr": null, "total_efficiency_1e-9_per_cm_per_sr": null, "lines": [{"frequency_cm-1": 93, "symmetry": "T2", "kinetic_energy_and_motion": "La 78%"}, {"frequency_cm-1": 104, "symmetry": "T2", "kinetic_energy_and_motion": "La 86%"}, {"frequency_cm-1": 104, "symmetry": "E", "kinetic_energy_and_motion": "La 89%"}, {"frequency_cm-1": 116, "symmetry": "T2", "kinetic_energy_and_motion": "La 58%, P 24%, Ni 18%"}, {"frequency_cm-1": 139, "symmetry": "T2", "kinetic_energy_and_motion": "Ni 84%"}, {"frequency_cm-1": 146, "symmetry": "A1", "kinetic_energy_and_motion": "La 100%"}, {"frequency_cm-1": 149, "symmetry": "E", "kinetic_energy_and_motion": "Ni 82%"}, {"frequency_cm-1": 172, "symmetry": "T2", "kinetic_energy_and_motion": "Ni 44%, P 43%"}, {"frequency_cm-1": 173, "symmetry": "A1", "kinetic_energy_and_motion": "P 100%"}, {"frequency_cm-1": 197, "symmetry": "T2", "kinetic_energy_and_motion": "P 93%"}, {"frequency_cm-1": 207, "symmetry": "E", "kinetic_energy_and_motion": "P 97%"}, {"frequency_cm-1": 239, "symmetry": "T2", "kinetic_energy_and_motion": "P 84%, Ni 15%"}, {"frequency_cm-1": 261, "symmetry": "T2", "kinetic_energy_and_motion": "P 94%"}, {"frequency_cm-1": 270, "symmetry": "E", "kinetic_energy_and_motion": "P 95%"}, {"frequency_cm-1": 298, "symmetry": "A1", "kinetic_energy_and_motion": "P 100%"}, {"frequency_cm-1": 302, "symmetry": "T2", "kinetic_energy_and_motion": "P 75%, Ni 25%; stretches Ni–P"}, {"frequency_cm-1": 329, "symmetry": "T2", "kinetic_energy_and_motion": "P 56%, Ni 44%; stretches Ni–P"}, {"frequency_cm-1": 375, "symmetry": "T2", "kinetic_energy_and_motion": "P 75%, Ni 25%; stretches Ni–P"}, {"frequency_cm-1": 384, "symmetry": "E", "kinetic_energy_and_motion": "P 99%; stretches Ni–P"}, {"frequency_cm-1": 404, "symmetry": "A1", "kinetic_energy_and_motion": "P 100%; stretches P–P"}, {"frequency_cm-1": 419, "symmetry": "T2", "kinetic_energy_and_motion": "P 95%; stretches P–P"}, {"frequency_cm-1": 424, "symmetry": "T2", "kinetic_energy_and_motion": "P 98%; stretches P–P"}, {"frequency_cm-1": 425, "symmetry": "E", "kinetic_energy_and_motion": "P 100%; stretches P–P"}], "optical_modes_by_where_symmetry_allows_them": {"Raman": "4A1 + 6E", "Raman and infrared": "13T2", "neither Raman nor infrared": "2A2 + 9T1"}}, "ground_state": {"method": "r²SCAN", "program": "dft", "energy_above_hull_meV_per_atom": 0, "magnetic_order": "none"}, "notes_on_the_results": {"notes": ["In r²SCAN the crystal has no gap, so any laser would be in resonance.", "A separate calculation of its harmonic spectrum, by frozen waves, found no imaginary mode at its own wavevectors."]}, "run_times": {"this_property": ["r²SCAN DFPT Γ-point phonons with their ground state (29 atoms, 6×6×6 k-mesh): 2.5 h on 16 vCPUs (Intel Xeon)."]}}